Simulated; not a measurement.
{"formula": "ErNiSb", "space_group": "F-43m", "property": "second-order optical susceptibility", "method": {"name": "r²SCAN perturbation theory to third order, for the electrons at low frequency with the ions held", "program": "Our DFT code, with our own scripts for the figures over directions", "known_error": "In our tests on CdTe, ZnGeP₂, GaAs and ZnO, whose gaps in r²SCAN are under 1.5 eV, the largest entries were 1.2, 1.2, 1.35 and 3.2 times those measured with infrared light (ZnO's by Zu et al., arXiv:2304.14532), and a smaller entry was far rougher."}, "notes": ["The response has local fields but no excitons, and keeps r²SCAN's own gap, which is about 0.4 eV on its k-mesh, though a mesh can miss the band edges.", "d is half of χ⁽²⁾, in Voigt's notation with x, y and z along a, b and c. Symmetry, and Kleinman's at low frequency, gives the entries that aren't listed, and all change sign in the inverted crystal.", "A powder's d is Kurtz and Perry's root mean square over orientations, which ignores phase matching. The largest d is a size, without its sign.", "A direction in square brackets is a lattice vector's.", "The tests that give the known error had no compound of Er.", "The values leave out spin–orbit coupling.", "The remaining notes are on the crystal's structure and ground state.", "Er is calculated as trivalent, with its 4f electrons held in the core, so their moment and levels are left out. Its PAW file is pslibrary's, regenerated with an added f projector that was set by agreement with VASP.", "The ground state's values with spin–orbit coupling are our DFT code's without it, plus the changes that VASP finds in r²SCAN, since our DFT code can't add it with our PAW files that hold 4f electrons in the core."], "caution": "The crystal's structure or ground state is in some doubt; see the notes after the results.", "structure": {"cell": {"a": 6.268}, "sites": [["Er", "4a", 0, 0, 0], ["Ni", "4c", 0.25, 0.25, 0.25], ["Sb", "4b", 0.5, 0.5, 0.5]], "relaxed_in": "r²SCAN", "starting_structure": "a measured one from the Crystallography Open Database"}, "values": {"powder_d_pm_per_V": 171, "largest_d_with_pump_and_harmonic_polarised_alike_pm_per_V": 234, "light_polarised_for_that_d": "along [111]", "d_pm_per_V": {"d14": -202}, "refractive_index": 4.074, "miller_ratio_pm_per_V": 0.045}, "ground_state": {"method": "r²SCAN", "program": "our DFT code", "energy_above_hull_meV_per_atom": 0, "magnetic_order_without_4f_moments": "none"}, "notes_on_the_results": {"notes": ["Miller's ratio is the powder's d over the cube of the mean linear susceptibility. The run bounds its own numerical error at 0.44 pm/V in an entry of d.", "The remaining notes are on the crystal's structure and ground state.", "Without spin–orbit coupling, a narrow gap in r²SCAN of a compound of Sb, Te, Hg or Tl can be too wide as well as too narrow."]}, "run_times": {"this_property": ["Our DFT code, r²SCAN DFPT Raman tensors and χ⁽²⁾ with their ground state (3 atoms, 5×5×5 k-mesh, 8×8×8 non-uniform k-mesh for the field's response in a reduced basis): 2.7 min on 16 vCPUs (AMD EPYC)."]}}